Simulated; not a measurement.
{"formula": "TiRhSb", "space_group": "F-43m", "property": "Seebeck coefficient against doping and temperature", "of": {"carriers": "holes"}, "method": {"name": "Boltzmann equation at a constant relaxation time, on HSE06's bands with spin–orbit coupling", "program": "The DFT code and BoltzTraP2 26.3.1", "known_error": "In our tests on 16 doped crystals with gaps under 1 eV in r²SCAN, it missed 66 measured coefficients by 20 μV/K in the median, and nine in ten by under 70. Our tests had bands that were fitted to HSE06's levels at fewer k-points."}, "notes": ["In an intermetallic compound of a transition metal, HSE06 can make the gap far too wide.", "Each mass is that of one parabolic band with as many holes and the same conductivity or Seebeck coefficient.", "While one sign of carrier conducts, the coefficient depends on how the relaxation time changes with energy, and not on its length. The second set of values has scattering in proportion to the density of states, which in doped crystals missed measurements by more, nearly always falling short, and sometimes had the wrong sign.", "Doping only moves the Fermi level in the static crystal's bands, which is crude at 10²¹ per cm³. Phonon drag and polarons are left out, and whether the crystal can be so doped or so heated isn't calculated."], "caution": "Some of these results are doubtful; see the notes after them.", "values": {"net_doping_per_cm3": [1e+18, 1e+19, 1e+20, 1e+21], "seebeck_coefficient_microvolt_per_K": {"300 K": [592, 395, 210, 76], "600 K": [699, 501, 307, 138], "900 K": [756, 565, 368, 188]}, "seebeck_coefficient_with_scattering_by_density_of_states_microvolt_per_K": {"300 K": [526, 330, 152, 45], "600 K": [631, 434, 242, 87], "900 K": [688, 493, 298, 123]}, "conductivity_over_relaxation_time_1e18_per_ohm_m_s": {"300 K": [0.028, 0.28, 2.7, 26], "600 K": [0.027, 0.27, 2.6, 26], "900 K": [0.026, 0.26, 2.6, 25]}, "undoped_seebeck_coefficient_microvolt_per_K": {"900 K": 308}, "undoped_seebeck_coefficient_with_scattering_by_density_of_states_microvolt_per_K": {"900 K": 665}, "undoped_conductivity_over_relaxation_time_1e18_per_ohm_m_s": {"900 K": 0.0032}, "undoped_carriers_of_each_sign_per_cm3": {"900 K": 8.3e+16}, "fermi_level_below_the_valence_band_top_eV": {"300 K": [-0.11, -0.05, 0.02, 0.15], "600 K": [-0.28, -0.16, -0.04, 0.14], "900 K": [-0.48, -0.3, -0.11, 0.1]}, "conductivity_mass_in_electron_masses": {"300 K": [1.0, 1.0, 1.0, 1.1], "600 K": [1.1, 1.1, 1.1, 1.1], "900 K": [1.1, 1.1, 1.1, 1.1]}, "seebeck_mass_in_electron_masses": {"300 K": [2.1, 2.2, 2.3, 2.6], "600 K": [2.5, 2.5, 2.5, 2.7], "900 K": [2.7, 2.7, 2.7, 2.9]}, "highest_power_factor_over_relaxation_time_1e10_W_per_m_K2_s": {"300 K": 15, "600 K": 49, "900 K": 88}, "doping_at_that_power_factor_per_cm3": {"300 K": 6e+20, "600 K": 1e+21, "900 K": 1e+21}, "seebeck_coefficient_at_that_power_factor_microvolt_per_K": {"300 K": 98, "600 K": 138, "900 K": 188}, "with_a_coefficient_of_at_least_100_microvolt_per_K": {"highest_power_factor_over_relaxation_time_1e10_W_per_m_K2_s": {"300 K": 15}, "doping_at_that_power_factor_per_cm3": {"300 K": 6e+20}, "seebeck_coefficient_at_that_power_factor_microvolt_per_K": {"300 K": 102}}, "gap_of_these_bands_eV": 1.43}, "structure": {"cell": {"a": 6.105}, "sites": [["Ti", "4a", 0, 0, 0], ["Rh", "4c", 0.25, 0.25, 0.25], ["Sb", "4b", 0.5, 0.5, 0.5]], "relaxed_in": "r²SCAN", "starting_structure": "a calculated one from the Materials Cloud three-dimensional crystals database, as copied in the data set Massive Atomic Diversity"}, "ground_state": {"method": "r²SCAN", "program": "dft", "energy_above_hull_meV_per_atom": 0, "magnetic_order": "none"}, "notes_on_the_results": {"notes": ["HSE06's levels were calculated at every k-point. A rough fit to them, from r²SCAN's bands, served only to choose the first of those k-points.", "The bands have a gap of 1.43 eV, against a gap of 0.90 eV in r²SCAN with spin–orbit coupling.", "Within 0.3 eV of their top, the valence bands have maxima at Γ (one valley, shared by 2 bands) and at Γ (one valley, 0.11 eV lower).", "The sums count the calculated bands' states within 1.2 eV of the band edges, with BoltzTraP2's limit on the Fermi function's argument (fd._FD_XMAX) set to 60. For the second set, our script finds the mean squared velocity at each energy in bins of 0.005 meV, on up to eight randomly shifted k-meshes.", "BoltzTraP2 interpolated the bands from 152 k-points that symmetry leaves distinct, and misses further points near the edges by about 2 meV. As a check, the sums were repeated with those further points in the interpolation, with other random shifts. That changes the given tables of Seebeck coefficients and conductivities by 1% or less, with a coefficient's size taken as at least 86 μV/K and at most 500.", "The undoped values hang on the gap, and the coefficient above all on the assumption that electrons and holes have the same relaxation time. At 900 K they hold only for a perfect crystal, since a real one's defects can outnumber so few carriers. At 300 and 600 K so few carriers cross the gap that they aren't given.", "The highest power factor is sought among the dopings of 10¹⁷ to 10²¹ per cm³ that give the coefficient the carriers' own sign, and leave the Fermi level within 0.5 eV of the gap. At 600 and 900 K it is still rising at one of those limits. At 300 K its coefficient is under 100 μV/K in size, so the carriers' own conduction of heat would leave a poor thermoelectric.", "The remaining notes are on the crystal's structure and ground state.", "Without spin–orbit coupling, a narrow gap in r²SCAN of a compound of Sb, Te, Hg or Tl can be too wide as well as too narrow."]}, "run_times": {"this_property": ["r²SCAN+SOC single point with band energies, 6 runs (3 atoms, 7×7×7 k-mesh): from 8 s (bands at 10 k-points) to 19 s (bands at 90 k-points) on 4 vCPUs (AMD EPYC), summing to 79 s.", "Gaussian-process model of a hybrid's correction to the bands, 5 runs: 1 to 3 s each on 4 vCPUs, summing to 9 s.", "HSE06+SOC single point with band energies, 7 runs (3 atoms, 5×5×5 k-mesh, light settings): from 35 s (bands at 20 k-points) to 4.6 min (bands at 221 k-points) on 16 vCPUs, summing to 9.8 min.", "BoltzTraP2, band interpolation and Boltzmann transport, 2 runs (3 atoms, 14 bands): 36 s (152 irreducible k-points) and 39 s (192 irreducible k-points) on 4 vCPUs (Intel Xeon).", "BoltzTraP2, band interpolation and search for valleys (3 atoms, 14 bands, 152 irreducible k-points): 8 s on 4 vCPUs (Intel Xeon).", "Together these used 2.8 vCPU-hours."]}}